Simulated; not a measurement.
{"formula": "TlAg2RhF6", "space_group": "R-3", "property": "electric field gradients and quadrupole couplings", "method": {"name": "r²SCAN", "program": "dft", "known_error": "In our tests on 74 crystals, 83 quadrupole couplings of various elements lay typically 10% from the measured ones, and within 25% four times in five, though small ones can be far off."}, "notes": ["The gradients are for atoms at rest. Vzz is the tensor's principal value of largest size.", "Spin–orbit coupling is left out, which can move the gradients at and beside Tl. In our tests it moved some heavy elements' by next to nothing, and Bi's in Bi₂Se₃ by over half.", "We haven't compared a gradient at Tl with measurement, so the known error doesn't cover it.", "The remaining notes are on the crystal's structure and ground state.", "r²SCAN puts Cu's and Ag's filled d levels too high, so such a compound's gap is typically 1 to 2 eV too narrow, and can close."], "values": {"sites": {"Tl": {"Vzz_1e21_V_per_m2": 4.65, "asymmetry": 0.0}, "Ag": {"Vzz_1e21_V_per_m2": 8.23, "asymmetry": 0.0, "Vzz_axis": "along c"}, "Rh": {"Vzz_1e21_V_per_m2": -1.81, "asymmetry": 0.0}, "F": {"Vzz_1e21_V_per_m2": 13.2, "asymmetry": 0.28}}}, "structure": {"cell": {"a": 6.314, "c": 13.582}, "sites": [["Tl", "3a", 0, 0, 0], ["Ag", "6c", 0, 0, 0.255], ["Rh", "3b", 0, 0, 0.5], ["F", "18f", 0.0089, 0.2648, 0.4185]], "relaxed_in": "r²SCAN", "starting_structure": "a calculated one from the Alexandria database"}, "ground_state": {"method": "r²SCAN", "program": "dft", "energy_above_hull_meV_per_atom": 30, "magnetic_order": "none"}, "notes_on_the_results": {"notes": ["By Löwdin's projections, Ag's d orbitals hold 9.94 electrons, and dxy + dx²−y² − (dxz + dyz)/2 − dz² is +0.01, with z along the axis of Vzz. These counts move charge from anions to cations, so they compare only between sites with like neighbours, and to about 0.03 electron. A positive imbalance makes Vzz more positive, but uneven p orbitals, which aren't counted, often outweigh it."]}, "run_times": {"this_property": ["r²SCAN single point with electric field gradients (10 atoms, 7×7×7 k-mesh): 24 s on 4 vCPUs (Intel Xeon).", "r²SCAN single point (10 atoms, 7×7×7 k-mesh): 28 s on 4 vCPUs (Intel Xeon).", "Together these used 3.5 vCPU-minutes."]}}